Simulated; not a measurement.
{"fragment": "Al(CH3)2F", "formula": "AlC2H6F", "face": "Rh(211)", "about": "Part of a network of reactions for the thermal atomic layer deposition of Rh on itself. The slab was cut from the crystal at rev-vdW-DF2's lattice (a = 3.811 Å), and is 8.4 Å thick, with its lowest 50% of atoms held. It has (111) terraces three atoms wide, between (100) steps. In rev-vdW-DF2's tests of this slab with Cl, CO and an adatom, a finer k-mesh than the energies' moved an energy of adsorption by up to 0.02 eV (1.3%), a wider cell (where the site was the same) by 0.006 eV (0.4%), and more held layers by 0.03 eV (1.7%), where the percentages are of those energies' mean size. The clean slab has no moment in rev-vdW-DF2, but r²SCAN+rVV10 has a magnetic state that is 2 meV an atom lower, which isn't used.", "method": "Plane-wave PAW DFT. rev-vdW-DF2 made the structures and vibrations, from starts that learned potentials proposed, and r²SCAN+rVV10, optB88-vdW and RPBE are single points on those structures. optB88-vdW is close kin to rev-vdW-DF2, so their agreement shows little, and RPBE has no dispersion, so it binds large fragments too weakly. A star marks what is adsorbed. Each fragment is alone in its cell on a clean face, where a film that grows is crowded and rough. Energies are electronic, with no zero-point energy unless they say so. The slab is Rh72, with its lowest 36 atoms held, in a cell of 1.07 nm² by 25 Å, with a dipole correction. Its k-mesh is 2×2 shifted for structures and 3×3 for energies, which are extrapolated from a Gaussian smearing of 0.2 eV. Each energy had a search for lower electronic states. rev-vdW-DF2's also tested for a magnet, and the other methods have spin only where it found one. Free molecules and solids were relaxed in rev-vdW-DF2 too, in cells and meshes of their own, and each method has one cutoff for them and the slab. Atoms count as bonded within 1.22 times the sum of their covalent radii plus 0.1 Å, and hollows of different stacking aren't told apart. Wavenumbers are with the slab held still, so by the reduced mass the stretch of a bond to one of its atoms is too low, by up to about half where that atom is much the lighter.", "search": "The learned potential PET-MAD relaxed 112 starts, which were made by docking it at random sites. It then tried 64 changes to the lowest. Another learned potential relaxed 144 more starts. DFT relaxed 4 of the proposed structures.", "known_errors": ["Against 9 binding energies of H, O and small molecules on Ru, Rh and Ir, derived from measurements, the mean absolute error was 0.33 eV (29% of the mean size) in rev-vdW-DF2, 0.49 (43%) in r²SCAN+rVV10, 0.33 (29%) in optB88-vdW and 0.29 (25%) in RPBE. In rev-vdW-DF2, all of them were too strong. RPBE's error is mostly that of NH₃ and two alkanes, which it binds too weakly or not at all. In rev-vdW-DF2, 7 differences between them of over 0.2 eV (0.61 on average) were 25% off, and 100% had the right sign. So rev-vdW-DF2 missed our pass mark (0.2 eV and 25%, with differences under 50% off and 85% right in sign). Trends between faces are barely tested. No measured case had a halogen, a precursor or a large ligand, or was on Mo or a compound.", "In all 26 whole reactions that were checked against tabulated enthalpies (of metal halides, carbonyls and RuO₄), all four methods put the way from the gaseous precursor to the film too far uphill, by a mean 1.6 to 1.9 eV a molecule (47% to 57% of the mean size). Their spread doesn't show this error, and how it's shared among the steps is unknown.", "A random 75 early fragments were searched again, about three times as hard and from another seed. In rev-vdW-DF2 that found a state over 0.1 eV lower (3% of a mean formation energy) in 6 of them, by at most 0.8 eV. The larger ones among them had had about 50 to 65 starts on PET-MAD, where later ones have 112."], "first_starts_that_became_something_else_on_PET-MAD": {"Al(CH3)F* + CH3*": 32, "AlF* + 2 CH3*": 31}, "adsorption_energy_eV": {"reaction": "Al(CH3)2F(g) → Al(CH3)2F*", "rev-vdW-DF2": -2.34, "r²SCAN+rVV10": -2.77, "optB88-vdW": -2.28, "RPBE": -1.3, "range": "1.47 eV, 68% of their mean size (0.49 eV without RPBE)", "signs": "agree"}, "formation_energy_eV": {"reaction": "Al(solid) + 2 CH4(g) + HF(g) → Al(CH3)2F* + 1.5 H2(g)", "rev-vdW-DF2": -2.44, "r²SCAN+rVV10": -2.77, "optB88-vdW": -2.62, "RPBE": -1.26, "range": "1.51 eV, 66% of their mean size (0.33 eV without RPBE)", "signs": "agree"}, "desorption": {"about": "Whole, by detailed balance with an ideal gas, assuming that every collision sticks with no barrier, on 15 sites a nm². It may react sooner. The adsorbate's atoms vibrate harmonically on a rigid slab, with imaginary modes and those under 50 cm⁻¹ raised to that, which understates the entropy of what is loosely bound.", "°C": [200, 300, 400], "rev-vdW-DF2_zero_point_change_on_adsorbing_eV": 0.01, "free_energy_of_adsorption_at_10_Pa_eV": {"rev-vdW-DF2": [-1.02, -0.76, -0.5], "r²SCAN+rVV10": [-1.46, -1.19, -0.93], "optB88-vdW": [-0.96, -0.7, -0.43], "RPBE": [0.02, 0.29, 0.55]}, "log10_rate_constant_per_s": {"rev-vdW-DF2": [-6.9, -2.7, 0.2], "r²SCAN+rVV10": [-11.5, -6.5, -3.0], "optB88-vdW": [-6.3, -2.2, 0.6], "RPBE": [4.2, 6.4, 8.0], "range": [15.7, 12.9, 11.0], "range_without_RPBE": [5.2, 4.3, 3.6]}}, "in_rev-vdW-DF2": {"bonded": "Al to 3 Rh; C to 1 Rh (×2)", "bonds_to_the_slab_Å": {"Al1–Rh(s)": [2.43, 2.43, 2.53], "C2–Rh(s)": [2.14], "C6–Rh(s)": [2.14]}, "own_bonds_Å": {"Al1–C2": 2.38, "Al1–C6": 2.37, "Al1–F10": 1.67}, "bader_charge_e": 0.73, "bader_charges_e": {"Al1": 2.22, "C2": -0.36, "C6": -0.36, "F10": -0.87}, "work_function_eV": {"clean": 5.15, "with_it": 5.09}, "d_band_centre_of_the_bonded_atoms_when_clean_eV": -1.68, "largest_move_of_a_slab_atom_Å": 0.11, "wavenumbers_cm-1": "53 62 64 86 115 130 175 178 196 210 279 428 431 628 651 691 696 806 1194 1211 1357 1371 1389 1408 2860 2866 2924 2927 3003 3005", "poses_and_their_eV_above_it_on_the_structures_mesh": [["Al to 3 Rh; C to 1 Rh (×2)", 0.0], ["Al to 4 Rh; C to 1 Rh (×2)", 0.33], ["Al to 3 Rh; C to 1 Rh; F to 1 Rh", 0.33]], "structure_Å": "Al1 0.00 0.00 1.63; C2 -0.28 2.30 2.17; H3 0.60 2.96 2.23; H4 -1.21 2.88 2.33; H5 -0.25 1.63 3.06; C6 2.30 0.18 2.18; H7 1.63 0.10 3.06; H8 3.04 -0.62 2.34; H9 2.79 1.17 2.23; F10 -0.63 -0.76 2.98; Rh(s) -0.63 -0.77 -0.69; Rh(s) 1.87 0.06 0.09; Rh(s) -0.32 1.84 0.08"}, "doubts": ["Some of these results are doubtful; see the notes after them."], "notes_on_the_results": {"doubts": ["In DFT 1 of its 4 starts didn't stay whole, and the lowest of those became AlF* + 2 CH3*, so this minimum may be a high and short-lived one, whose energy is no guide to how strongly the face binds it."]}, "run_times": ["a search for a fragment's poses with the learned potential PET-MAD (82 atoms): 882 s on 16 vCPUs (AMD EPYC).", "relaxations with a learned potential, and not DFT (82 atoms): 35 s on one shared H100.", "rev-vdW-DF2 relaxation of a slab, 5 runs (72 to 82 atoms): 34 to 633 s each on 16 vCPUs (AMD EPYC, Intel Xeon).", "rev-vdW-DF2 single point on a slab, with a search for lower electronic states, 3 runs (72 to 82 atoms): 25 to 534 s each on 16 vCPUs (AMD EPYC).", "r²SCAN+rVV10 single point on a slab, with a search for lower electronic states, 2 runs (72 to 82 atoms): 122 to 272 s each on 16 vCPUs (AMD EPYC).", "optB88-vdW single point on a slab, with a search for lower electronic states, 2 runs (72 to 82 atoms): 38 to 59 s each on 16 vCPUs (AMD EPYC).", "RPBE single point on a slab, with a search for lower electronic states, 2 runs (72 to 82 atoms): 29 to 43 s each on 16 vCPUs (AMD EPYC).", "rev-vdW-DF2 force constants of an adsorbate by finite differences in the DFT code, 2 runs (82 atoms): 473 to 800 s each on 16 vCPUs (AMD EPYC, Intel Xeon)."]}